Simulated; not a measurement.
{"subject": "A step of wet etching: the Si–Ge bond of SiH(OH)₂–GeH₃, attacked in water by OH⁻, with 3 further water molecules", "context": "The cluster is a free molecule that stands for one site of SiGe, with no lattice to hold it. The etchant is met in TMAH, KOH and ammonia baths. Clusters and etchants are crossed systematically, so this needn't be a workable etch, and one step's rate isn't a film's etch rate.", "cluster_smiles": "O[SiH:1](O)[GeH3:2]", "etchant_smiles": "[OH-:3]", "numbered_atoms": "1 is the centre, 2 leaves it, and 3 or an atom like it attacks. Protons on N, O, S and halogens are free to move, so the names are of the starting forms.", "total_charge": -1, "method": {"search": "A learned potential (OrbMol-v2), with a correction for the solvent that we fitted to DFT, searched at random for the complexes, intermediates and saddles, with protons passing directly or by way of the other molecules. It kept only paths on which the named etchant breaks the named bond, though a water may bind the centre too, and which leave the cluster's other bonds whole. So an attack by another of the molecules, on another bond or on a capping group may be faster. Most of that search ran on a quicker network that we taught to copy the potential, which then refined the lowest. All structures are closed shells, so no path by way of radicals, or of the solid's own electrons and holes, was searched.", "structures_and_vibrations": "B3LYP-D4 in PySCF, in a C-PCM continuum of water with SMD's radii (but at least 2 Å for metals), then converged the lowest candidates, followed each saddle downhill to both its ends by relaxations in short steps, and gave the vibrations, by differences of its forces. Its basis is def2-SVP on H to F, and def2-TZVP on heavier atoms without the main groups' f functions, with diffuse functions on N, chalcogens and halogens. Every structure, vibration and energy here is from DFT or beyond. ", "energies": "Final energies are single points by PySCF, in the def2-TZVPD basis with density fitting, in SMD's continuum of water at 25 °C, with SMD18's radii for Br and I and at least 2 Å for each metal. Elements past Kr have def2's scalar-relativistic core potentials, and there is no other relativity, no spin–orbit coupling and no counterpoise correction. The second continuum is C-PCM, with 1.2 times the van der Waals radii (1.32 Å for H, and at least 2.4 Å for metals) and no surface tensions. The values in a vacuum are on the same structures. There most ions with two or more negative charges don't bind their last electrons, which only the basis holds in. CCSD(T) is a composite estimate of its basis limit in a vacuum, with ωB97M-V's solvation energy added: Hartree–Fock in quadruple zeta, MP2's correlation extrapolated from triple and quadruple zeta (both by PySCF), and Psi4's DLPNO-CCSD(T) less its local MP2 in triple zeta, with its normal cut-offs, but for a tight one on pairs and looser ones on triples. The bases are jun-cc-pV(n+d)Z for H, B to F and Al to Cl, cc-pwCVnZ for the d block, and aug-cc-pwCVnZ less its highest diffuse shell for the heavier p block, with core potentials from Cu on. The d block's outer cores and the heavier p block's d shells are correlated, and other cores are frozen. On 14 small reactions of ours, the local approximation was 0.014 eV (0.6% of their mean size) from canonical CCSD(T) on average, and at most 0.04 eV (3%), and bound every complex a little too weakly. ωB97M-V was repeated in def2-QZVPPD, as a check of the basis. Psi4 repeated ωB97M-V as a second code, with PCMSolver's IEF-PCM on the same spheres, in the median of five tilings. It began from PySCF's orbitals in a small basis, and took from PySCF SMD's surface tensions and any core potentials' integrals.", "charges_and_bond_orders": "Charges, Wiberg's bond orders (both in intrinsic atomic orbitals) and frontier levels are ωB97M-V's in SMD. Atoms are numbered by their lines in that point's own structure, and angles are in degrees.", "free_energies": "A free energy adds to each method's energy the zero-point and thermal terms of a rigid rotor and harmonic oscillator, with Grimme's free-rotor entropy for soft modes, at 1 mol/L. Each state is the lowest arrangement that was found for it, with no symmetry number or entropy of conformers, so values are for one bond. Changes of conformer and of hydrogen bonds, the moves of protons away from an intermediate's centre or within the reactants' and products' complexes, and a metal's uptake of water are all taken to be fast.", "barriers_and_rates": "The barrier is the largest rise in free energy along the path, from the separate reactants, their complex, or any intermediate that is reached before that rise's top. B3LYP-D4, with estimated thermal terms, judges which minima off the path are so reached. But where such a minimum seemed deep enough to raise the barrier, and its way in lay within about 30 kJ/mol of that top, ωB97M-V at 25 °C settles it for all methods. Every method's barrier is along the path that is lowest by ωB97M-V, which needn't be its own lowest. Rates are Eyring's, with no tunnelling or recrossing. The continuum is that of pure water at 25 °C at every temperature, which is a rough stand-in for a hot or concentrated bath, and its own entropy is counted in the energy. Bringing molecules together costs a gas's entropy here, so a barrier from the separate reactants probably grows too fast with temperature, by roughly 15 kJ/mol in 100 K, and these rates give no reliable activation energy."}, "known_errors": "These calculations missed their check against measurements, in every method. On 31 measured rates of molecules in water, ωB97M-V's barriers are 13 kJ/mol (17%) off on average, which is over a hundredfold in rate. It orders 49 of 53 clearly different pairs of molecules' rates rightly, but its differences are about as far off as the measured ones are large. Against 19 etch rates of Si, Ge and their compounds, each taken as one site's barrier, it's 27 kJ/mol (30%) off, and orders only 16 of 21 clear pairs rightly, so it doesn't predict selectivities. Its 22 activation energies are 30 kJ/mol (51%) too low on average. No molecule tested an oxidation, fluoride's attack on Si, or any bond of Si or Ge but Si–O, and nothing tested HfO₂, ZrO₂, a low-k film or any III–V compound but AlN. For bonds of Ge, ωB97M-V rightly makes SiGe slower than Si in TMAH, but with a barrier 40 kJ/mol (46%) too high. That of Ge in H₂O₂ is 57 (83%) too high, which wrongly makes it slower than Si there, though it really etches far faster. Water's own path also runs in such a bath, so a barrier above water's doesn't mean that this etchant slows the step. In our own tests, three new searches in place of the one, with an earlier and less thorough way of following them up, moved 102 barriers by 4 kJ/mol (6%) on average, 13 of them by over 10, and by at most 26. Converging and vibrating the structures again in a triple-zeta basis on every atom moved 21 smaller cases' barriers by 1.2 kJ/mol (1.4%) on average, and by at most 4. The forces leave out the grid's response. Adding it, on a finer grid, moved 34 structures' free energies by 0.3 kJ/mol on average (0.4% of a typical barrier), and by at most 3.", "separate_reactants": {"about": "The zero of every level is the cluster alone at 1 mol/L, and the etchant together with its waters at 1 mol/L, each in the continuum.", "cluster": {"centre": "Si2", "centre's_charge": 1.28, "centre's_neighbours": [{"atoms": "Si2–Ge4", "group": "GeH₃, which leaves", "length_ang": 2.392, "bond_order": 0.92, "charge": 0.14}, {"atoms": "Si2–O1", "group": "OH", "length_ang": 1.658, "bond_order": 0.75, "charge": -0.91, "hydrogen_bonds_accepted": 0, "angle_from_the_leaving_atom": 110}, {"atoms": "Si2–O3", "group": "OH", "length_ang": 1.658, "bond_order": 0.75, "charge": -0.91, "hydrogen_bonds_accepted": 0, "angle_from_the_leaving_atom": 111}, {"atoms": "Si2–H6", "group": "H", "length_ang": 1.477, "bond_order": 0.89, "charge": -0.18, "angle_from_the_leaving_atom": 115}], "highest_filled_eV": -9.667, "lowest_empty_eV": 0.887}, "etchant_with_its_waters": {"molecules": "OH⁻ + 3 H₂O", "highest_filled_eV": -9.85}}, "mechanism": "associative: the centre takes a new group, and the bond breaks afterwards", "lowest_path_found": [{"point": "the reactants' complex", "molecules": "GeSiH₅O₂⁻ + 4 H₂O", "free_energy_at_25_C_kJ_per_mol": {"ωB97M-V": -9.7, "PBE0-D3(BJ)": -12.1, "r²SCAN-D4": -17.2, "LC-ωPBE-D3(BJ)": -2.8, "CCSD(T)": -9.9, "ωB97M-V in C-PCM": -14.9}, "energy_without_thermal_terms_by_ωB97M-V_kJ_per_mol": -85.8, "centre": "Si2", "centre's_charge": 1.27, "centre's_neighbours": [{"atoms": "Si2–Ge4", "group": "GeH₃, which leaves", "length_ang": 2.414, "bond_order": 0.85, "charge": 0.08}, {"atoms": "Si2–O1", "group": "OH", "length_ang": 1.669, "bond_order": 0.72, "charge": -0.95, "hydrogen_bonds_accepted": 0, "angle_from_the_leaving_atom": 108}, {"atoms": "Si2–O3", "group": "O", "length_ang": 1.6, "bond_order": 0.96, "charge": -1.08, "hydrogen_bonds_accepted": 2, "angle_from_the_leaving_atom": 111}, {"atoms": "Si2–H10", "group": "H", "length_ang": 1.496, "bond_order": 0.84, "charge": -0.23, "angle_from_the_leaving_atom": 107}], "imaginary_modes_counted_as_real_per_cm": ["30i"]}, {"point": "saddle 1", "what": "Between the two ends of its descents, Si2–O8 forms.", "unstable_mode_per_cm": "185i", "that_mode_mostly_changes": ["Si2–O8"], "free_energy_at_25_C_kJ_per_mol": {"ωB97M-V": 35.5, "PBE0-D3(BJ)": 38.8, "r²SCAN-D4": 31.2, "LC-ωPBE-D3(BJ)": 43.6, "CCSD(T)": 39.5, "ωB97M-V in C-PCM": 25.2}, "energy_without_thermal_terms_by_ωB97M-V_kJ_per_mol": -36.9, "centre": "Si2", "centre's_charge": 1.26, "centre's_neighbours": [{"atoms": "Si2–Ge4", "group": "GeH₃, which leaves", "length_ang": 2.392, "bond_order": 0.89, "charge": 0.12}, {"atoms": "Si2–O1", "group": "OH", "length_ang": 1.674, "bond_order": 0.73, "charge": -0.92, "hydrogen_bonds_accepted": 0, "angle_from_the_leaving_atom": 118}, {"atoms": "Si2–O3", "group": "OH", "length_ang": 1.664, "bond_order": 0.75, "charge": -0.93, "hydrogen_bonds_accepted": 0, "angle_from_the_leaving_atom": 115}, {"atoms": "Si2–O8", "group": "OH", "length_ang": 2.363, "bond_order": 0.2, "charge": -0.9, "hydrogen_bonds_accepted": 2, "angle_from_the_leaving_atom": 80}, {"atoms": "Si2–H10", "group": "H", "length_ang": 1.503, "bond_order": 0.82, "charge": -0.25, "angle_from_the_leaving_atom": 103}]}, {"point": "intermediate 1", "what": "an adduct", "molecules": "GeSiH₇O₃⁻ + 3 H₂O", "free_energy_at_25_C_kJ_per_mol": {"ωB97M-V": 1.9, "PBE0-D3(BJ)": 8.1, "r²SCAN-D4": 3.0, "LC-ωPBE-D3(BJ)": 10.6, "CCSD(T)": 3.2, "ωB97M-V in C-PCM": -2.7}, "energy_without_thermal_terms_by_ωB97M-V_kJ_per_mol": -72.3, "centre": "Si2", "centre's_charge": 1.32, "centre's_neighbours": [{"atoms": "Si2–Ge4", "group": "GeH₃, which leaves", "length_ang": 2.426, "bond_order": 0.83, "charge": 0.06}, {"atoms": "Si2–O1", "group": "OH", "length_ang": 1.717, "bond_order": 0.64, "charge": -0.89, "hydrogen_bonds_accepted": 1, "angle_from_the_leaving_atom": 120}, {"atoms": "Si2–O3", "group": "OH", "length_ang": 1.706, "bond_order": 0.68, "charge": -0.93, "hydrogen_bonds_accepted": 0, "angle_from_the_leaving_atom": 122}, {"atoms": "Si2–O6", "group": "OH", "length_ang": 1.792, "bond_order": 0.5, "charge": -0.86, "hydrogen_bonds_accepted": 2, "angle_from_the_leaving_atom": 90}, {"atoms": "Si2–H10", "group": "H", "length_ang": 1.557, "bond_order": 0.74, "charge": -0.31, "angle_from_the_leaving_atom": 88}]}, {"point": "saddle 2", "what": "Between the two ends of its descents, Si2–Ge4 breaks.", "unstable_mode_per_cm": "114i", "that_mode_mostly_changes": ["Si2–Ge4"], "free_energy_at_25_C_kJ_per_mol": {"ωB97M-V": 0.6, "PBE0-D3(BJ)": 10.3, "r²SCAN-D4": 4.5, "LC-ωPBE-D3(BJ)": 24.7, "CCSD(T)": 2.8, "ωB97M-V in C-PCM": -8.5}, "energy_without_thermal_terms_by_ωB97M-V_kJ_per_mol": -70.9, "note": "By ωB97M-V, with the thermal terms, it lies under a neighbouring minimum, and so is no barrier from that side.", "centre": "Si2", "centre's_charge": 1.53, "centre's_neighbours": [{"atoms": "Si2–Ge4", "group": "GeH₃, which leaves", "length_ang": 2.953, "bond_order": 0.37, "charge": -0.27}, {"atoms": "Si2–O1", "group": "OH", "length_ang": 1.675, "bond_order": 0.69, "charge": -0.89, "hydrogen_bonds_accepted": 1, "angle_from_the_leaving_atom": 81}, {"atoms": "Si2–O3", "group": "OH", "length_ang": 1.709, "bond_order": 0.63, "charge": -0.89, "hydrogen_bonds_accepted": 1, "angle_from_the_leaving_atom": 179}, {"atoms": "Si2–O6", "group": "OH", "length_ang": 1.668, "bond_order": 0.71, "charge": -0.88, "hydrogen_bonds_accepted": 1, "angle_from_the_leaving_atom": 86}, {"atoms": "Si2–H10", "group": "H", "length_ang": 1.472, "bond_order": 0.83, "charge": -0.21, "angle_from_the_leaving_atom": 79}], "other_imaginary_modes_counted_as_real_per_cm": ["20i"]}, {"point": "intermediate 2", "what": "an intermediate with the bond broken and a new group on the centre", "molecules": "SiH₄O₃ + GeH₃⁻ + 3 H₂O", "free_energy_at_25_C_kJ_per_mol": {"ωB97M-V": -50.5, "PBE0-D3(BJ)": -43.0, "r²SCAN-D4": -50.5, "LC-ωPBE-D3(BJ)": -23.7, "CCSD(T)": -46.9, "ωB97M-V in C-PCM": -56.9}, "energy_without_thermal_terms_by_ωB97M-V_kJ_per_mol": -123.8, "centre": "Si2", "centre's_charge": 1.67, "centre's_neighbours": [{"atoms": "Si2–Ge4", "group": "GeH₃, which leaves", "length_ang": 4.258, "bond_order": 0, "charge": -0.38}, {"atoms": "Si2–O1", "group": "OH", "length_ang": 1.644, "bond_order": 0.76, "charge": -0.93, "hydrogen_bonds_accepted": 0, "angle_from_the_leaving_atom": 49}, {"atoms": "Si2–O3", "group": "OH", "length_ang": 1.652, "bond_order": 0.72, "charge": -0.92, "hydrogen_bonds_accepted": 1, "angle_from_the_leaving_atom": 74}, {"atoms": "Si2–O7", "group": "OH", "length_ang": 1.633, "bond_order": 0.79, "charge": -0.94, "hydrogen_bonds_accepted": 0, "angle_from_the_leaving_atom": 95}, {"atoms": "Si2–H10", "group": "H", "length_ang": 1.472, "bond_order": 0.85, "charge": -0.21, "angle_from_the_leaving_atom": 154}]}, {"point": "saddle 3", "what": "Between the two ends of its descents, H11 moves from O3 to Ge4.", "unstable_mode_per_cm": "1361i", "that_mode_mostly_changes": ["O3–H11", "Ge4–H11"], "free_energy_at_25_C_kJ_per_mol": {"ωB97M-V": -23.9, "PBE0-D3(BJ)": -20.9, "r²SCAN-D4": -36.6, "LC-ωPBE-D3(BJ)": -5.2, "CCSD(T)": -20.5, "ωB97M-V in C-PCM": -36.4}, "energy_without_thermal_terms_by_ωB97M-V_kJ_per_mol": -82.2, "centre": "Si2", "centre's_charge": 1.65, "centre's_neighbours": [{"atoms": "Si2–Ge4", "group": "GeH₃, which leaves", "length_ang": 4.102, "bond_order": 0, "charge": -0.1}, {"atoms": "Si2–O1", "group": "OH", "length_ang": 1.645, "bond_order": 0.78, "charge": -0.94, "hydrogen_bonds_accepted": 0, "angle_from_the_leaving_atom": 156}, {"atoms": "Si2–O3", "group": "OH", "length_ang": 1.611, "bond_order": 0.85, "charge": -1.01, "hydrogen_bonds_accepted": 1, "angle_from_the_leaving_atom": 42}, {"atoms": "Si2–O5", "group": "OH", "length_ang": 1.675, "bond_order": 0.68, "charge": -0.91, "hydrogen_bonds_accepted": 1, "angle_from_the_leaving_atom": 83}, {"atoms": "Si2–H10", "group": "H", "length_ang": 1.479, "bond_order": 0.83, "charge": -0.23, "angle_from_the_leaving_atom": 89}], "other_changing_bonds": [{"atoms": "O3–H11", "length_ang": 1.274, "bond_order": 0.35}, {"atoms": "Ge4–H11", "length_ang": 1.824, "bond_order": 0.57}], "other_imaginary_modes_counted_as_real_per_cm": ["38i"]}, {"point": "the products' complex", "molecules": "SiH₃O₃⁻ + GeH₄ + 3 H₂O", "free_energy_at_25_C_kJ_per_mol": {"ωB97M-V": -112.8, "PBE0-D3(BJ)": -96.7, "r²SCAN-D4": -110.2, "LC-ωPBE-D3(BJ)": -101.7, "CCSD(T)": -109.9, "ωB97M-V in C-PCM": -106.8}, "energy_without_thermal_terms_by_ωB97M-V_kJ_per_mol": -171.8, "centre": "Si2", "centre's_charge": 1.63, "centre's_neighbours": [{"atoms": "Si2–Ge4", "group": "GeH₄, which leaves", "length_ang": 4.334, "bond_order": 0, "charge": 0.39}, {"atoms": "Si2–O1", "group": "OH", "length_ang": 1.673, "bond_order": 0.69, "charge": -0.93, "hydrogen_bonds_accepted": 0}, {"atoms": "Si2–O3", "group": "O", "length_ang": 1.591, "bond_order": 0.96, "charge": -1.09, "hydrogen_bonds_accepted": 2}, {"atoms": "Si2–O7", "group": "OH", "length_ang": 1.66, "bond_order": 0.72, "charge": -0.96, "hydrogen_bonds_accepted": 0}, {"atoms": "Si2–H10", "group": "H", "length_ang": 1.486, "bond_order": 0.81, "charge": -0.26}]}], "barrier": {"at_25_C_kJ_per_mol": {"ωB97M-V": 45.3, "PBE0-D3(BJ)": 50.9, "r²SCAN-D4": 48.4, "LC-ωPBE-D3(BJ)": 46.4, "CCSD(T)": 49.4, "ωB97M-V in C-PCM": 40.0}, "range_over_the_methods_kJ_per_mol": 10.9, "that_range_as_percent_of_ωB97M-V's_barrier": 24, "by_ωB97M-V_it_runs": "from the reactants' complex to saddle 1", "its_parts_by_ωB97M-V_kJ_per_mol": {"energy_in_a_vacuum": 41.8, "the_continuum": 7.1, "zero_point_energy": -3.9, "thermal_enthalpy": -1.5, "minus_T_times_entropy": 1.7}, "the_same_rise_by_the_structures'_B3LYP-D4_kJ_per_mol": 58.4, "the_same_rise_in_repeats_kJ_per_mol": {"ωB97M-V/def2-QZVPPD": 45.6, "ωB97M-V by Psi4": 45.1}}, "rates": [{"celsius": 25, "barrier_by_ωB97M-V_kJ_per_mol": 45.3, "log10_of_the_rate_per_second_with_1_mol_per_L_of_etchant": {"ωB97M-V": 4.9, "PBE0-D3(BJ)": 3.9, "r²SCAN-D4": 4.3, "LC-ωPBE-D3(BJ)": 4.7, "CCSD(T)": 4.1, "ωB97M-V in C-PCM": 5.8}, "log10_of_the_dilute_rate_constant_from_the_separate_reactants_by_ωB97M-V_L_per_mol_s": 6.6}, {"celsius": 80, "barrier_by_ωB97M-V_kJ_per_mol": 46.6, "log10_of_the_rate_per_second_with_1_mol_per_L_of_etchant": {"ωB97M-V": 6.0, "PBE0-D3(BJ)": 5.3, "r²SCAN-D4": 5.7, "LC-ωPBE-D3(BJ)": 4.8, "CCSD(T)": 5.4, "ωB97M-V in C-PCM": 6.9}}], "net_reaction": {"about": "That bond's reaction with the neutral reagent, between separate molecules in the continuum with no explicit water, each at 1 mol/L but for water, which is pure. Against eight measured equilibria, ωB97M-V's net reactions are 28 kJ/mol (109%) too favourable for the four in which HF replaces a borate's OH, and 6 (47%) off on average for the rest.", "smiles": "O + O[SiH](O)[GeH3] >> O[SiH](O)O + [GeH4]", "free_energy_at_25_C_kJ_per_mol": {"ωB97M-V": -113.5, "PBE0-D3(BJ)": -97.4, "r²SCAN-D4": -110.1, "LC-ωPBE-D3(BJ)": -104.4, "CCSD(T)": -109.9, "ωB97M-V in C-PCM": -118.1}, "energy_without_thermal_terms_by_ωB97M-V_kJ_per_mol": -98.0}, "other_saddles_or_held_points": {"about": "These are the structures' own B3LYP-D4 energies, with no thermal terms, above the reactants' complex. None is on the paths above.", "list": [{"between": ["the reactants' complex", "intermediate 2"], "is_a_saddle": true, "energy_kJ_per_mol": 81.1, "changing_bonds_ang": ["Si–Ge 2.47", "Si–O 2.08", "O–H 1.63", "O–H 1.50", "O–H 1.04"]}]}, "starts_in_the_search": 8884, "series": ["Si–GeH₃, with H or OH on the centre, in which what changes is the number of OH groups on the centre", "SiH(OH)₂–GeH₃ with each etchant"], "structures_ang": {"the separate cluster": ["O -0.442 -1.701 1.087", "Si 0.398 -0.875 -0.080", "O 1.960 -0.558 0.377", "Ge -0.744 1.148 -0.652", "H -0.823 -1.207 1.831", "H 0.532 -1.844 -1.187", "H 2.138 0.203 0.952", "H -0.826 2.081 0.575", "H -0.011 1.902 -1.780", "H -2.182 0.850 -1.123"], "the reactants' complex": ["O 1.439 1.721 -0.183", "Si 1.144 0.799 1.177", "O -0.407 0.621 1.522", "Ge 2.221 -1.339 0.864", "O -2.166 1.898 0.029", "O -1.544 -1.573 0.667", "O -0.484 1.280 -2.099", "O -0.670 -1.485 -1.912", "H 0.827 1.556 -0.945", "H 1.915 1.521 2.236", "H -1.498 1.463 0.647", "H 1.849 -2.380 1.953", "H 3.770 -1.237 0.899", "H 1.888 -2.019 -0.490", "H -2.155 2.838 0.263", "H -2.501 -1.436 0.729", "H -1.128 -0.724 1.030", "H -1.173 1.561 -1.452", "H -0.552 0.295 -2.104", "H -1.015 -1.553 -0.982", "H 0.242 -1.808 -1.849"], "saddle 1": ["O 0.480 0.884 2.360", "Si -0.194 -0.552 1.827", "O -1.620 -0.496 0.970", "Ge 1.268 -2.361 1.271", "O -1.058 -0.570 -1.810", "O -1.474 1.993 -2.857", "O 0.150 2.776 -0.712", "O 0.712 0.269 -0.196", "H 0.943 1.326 1.630", "H -0.771 -0.963 3.153", "H -1.556 -0.516 -0.008", "H 0.855 -3.052 -0.052", "H 2.736 -1.905 1.080", "H 1.302 -3.480 2.349", "H -0.873 -1.451 -2.166", "H -0.938 2.389 -2.132", "H -1.415 1.034 -2.658", "H 0.395 1.816 -0.490", "H -0.226 -0.291 -1.273", "H -0.366 3.084 0.047", "H 1.649 0.067 -0.334"], "intermediate 1": ["O 1.803 -0.458 1.243", "Si 0.161 0.026 1.379", "O -0.205 1.373 2.359", "Ge -1.563 -1.170 0.162", "O 0.706 0.143 -2.523", "O 0.383 1.122 -0.021", "O 2.609 -1.494 -1.219", "O -1.869 2.456 -0.820", "H 2.052 -1.080 1.941", "H -0.064 -0.957 2.566", "H -0.362 1.114 3.278", "H -2.880 -1.211 0.992", "H -1.174 -2.671 0.021", "H -2.006 -0.736 -1.268", "H -0.113 -0.334 -2.723", "H 1.075 1.789 0.115", "H 0.555 0.516 -1.614", "H 1.989 -1.014 -1.809", "H 2.370 -1.151 -0.328", "H -1.055 1.980 -0.517", "H -2.414 1.759 -1.214"], "saddle 2": ["O 0.294 1.220 -0.760", "Si 0.246 -0.405 -1.165", "O 1.834 -0.872 -0.742", "Ge -2.494 0.368 -1.949", "O -0.978 1.764 1.750", "O -0.477 -1.431 -0.066", "O 2.766 -0.281 1.773", "O 0.136 -0.693 2.620", "H 1.184 1.530 -0.519", "H 0.257 -0.722 -2.602", "H 2.512 -0.685 -1.408", "H -3.515 1.300 -1.156", "H -3.587 -0.584 -2.612", "H -2.306 1.328 -3.206", "H -0.644 1.686 0.834", "H 2.498 -0.521 0.851", "H -1.444 -1.366 -0.105", "H -0.623 0.953 2.176", "H 3.384 -0.976 2.044", "H 1.097 -0.533 2.480", "H -0.140 -1.081 1.763"], "intermediate 2": ["O 0.621 1.189 1.810", "Si -1.009 1.178 1.596", "O -1.493 -0.351 1.200", "Ge 2.134 -0.453 -0.769", "O 0.395 -2.216 1.681", "O -1.468 -1.025 -1.537", "O -1.542 2.204 0.442", "O -0.785 1.599 -2.075", "H 1.165 0.654 1.173", "H -1.605 1.641 2.860", "H -0.882 -1.087 1.477", "H 3.593 -0.814 -1.304", "H 1.369 -1.446 -1.769", "H 1.953 0.830 -1.713", "H 1.056 -1.727 1.137", "H -0.568 -1.386 -1.636", "H -1.073 0.655 -2.020", "H 0.757 -2.195 2.581", "H 0.188 1.539 -2.055", "H -1.266 2.041 -0.502", "H -1.541 -0.832 -0.575"], "saddle 3": ["O 1.086 2.347 0.297", "Si 0.015 1.503 -0.623", "O 0.593 0.110 -1.189", "Ge -1.284 -1.623 -2.940", "O -1.333 1.118 0.293", "O 1.641 1.253 2.733", "O 1.171 -1.909 0.499", "O -0.368 -0.590 2.386", "H 1.331 1.981 1.187", "H -0.387 2.444 -1.691", "H -0.177 -0.588 -1.925", "H -0.664 -2.639 -3.972", "H -2.276 -2.582 -2.179", "H -2.304 -0.872 -3.878", "H -1.839 1.855 0.670", "H 0.912 0.582 2.744", "H 1.440 1.859 3.462", "H 2.114 -1.872 0.718", "H 1.024 -1.161 -0.143", "H 0.174 -1.174 1.804", "H -0.866 -0.039 1.746"], "the products' complex": ["O 0.736 1.342 2.271", "Si -0.743 1.303 1.488", "O -1.222 -0.165 1.106", "Ge 2.271 -0.761 -0.845", "O 0.038 -2.273 2.078", "O -1.601 -1.092 -1.278", "O -0.622 2.322 0.184", "O -1.379 1.402 -2.294", "H 1.458 0.850 1.850", "H -1.612 1.984 2.482", "H -0.431 -1.458 1.722", "H 3.641 -0.824 -1.545", "H 1.430 -1.981 -1.259", "H 1.544 0.531 -1.244", "H 2.482 -0.784 0.680", "H -0.807 -1.602 -1.497", "H -1.498 0.451 -2.028", "H 0.937 -2.203 1.725", "H -2.262 1.704 -2.557", "H -0.923 2.000 -0.701", "H -1.438 -0.745 -0.336"]}, "run_times": ["search by a learned potential (OrbMol-v2) plus a model of solvation, 2 runs (11 to 21 atoms): 298 to 1,274 s each on 16 vCPUs (AMD EPYC).", "convergence of saddles, with the descents to their ends, by B3LYP-D4 in C-PCM water, in PySCF, 4 runs (21 atoms): 415 to 864 s each on 8 vCPUs (AMD EPYC).", "relaxation of the lowest candidates by B3LYP-D4 in C-PCM water, in PySCF, 5 runs (21 atoms): 53 to 329 s each on 8 vCPUs (AMD EPYC).", "vibrations by B3LYP-D4 in C-PCM water, in PySCF, 7 runs (21 atoms): 413 to 569 s each on 16 vCPUs (AMD EPYC, Intel Xeon).", "search by a learned potential (OrbMol-v2) plus a model of solvation, 4 runs (3 to 10 atoms): 10 to 215 s each on 4 vCPUs (AMD EPYC).", "relaxation of the lowest candidates by B3LYP-D4 in C-PCM water, in PySCF, 5 runs (3 to 11 atoms): 17 to 108 s each on 4 vCPUs (AMD EPYC).", "vibrations by B3LYP-D4 in C-PCM water, in PySCF, 5 runs (3 to 11 atoms): 7 to 101 s each on 4 vCPUs (AMD EPYC).", "def2-TZVPD single points in PySCF, in four functionals in SMD water, and in ωB97M-V also in C-PCM and a vacuum, 12 runs (3 to 21 atoms): 18 to 477 s each on 4 vCPUs (AMD EPYC, Intel Xeon).", "ωB97M-V/def2-QZVPPD single point in SMD water, in PySCF, 7 runs (21 atoms): 178 to 258 s each on 8 vCPUs (AMD EPYC, Intel Xeon).", "ωB97M-V/def2-QZVPPD single point in SMD water, in PySCF, 2 runs (10 to 11 atoms): 56 to 61 s each on 4 vCPUs (AMD EPYC)."]}